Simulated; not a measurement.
{"formula": "Mg2VPd9", "space_group": "P4/mmm", "property": "relaxed structure and formation energy", "method": {"name": "r²SCAN", "program": "dft", "known_error": "On magnetic metals in our tests, it missed measured formation enthalpies by 0.08 eV per atom and volumes by 2% on average. Its competing phases and elements may have used any of our builds. Put on one zero, their energies agreed within 0.13 meV per atom in nine of ten, but about one magnetic run in fifty ended in another state."}, "notes": ["A learned potential took the relaxation's first steps, and DFT finished it. No distortion of lower symmetry was looked for, except any that an order of spins or orbitals brings, so the crystal may be unstable against one.", "The hull is built from a list of measured and predicted phases of these elements, in the same method. Most of those were relaxed by a learned potential and then loosely by DFT, which in a few left the potential's cell as it was.", "In our tests the cohesive energies of 22 transition metals missed by 0.4 eV per atom on average, and a compound carries its elements' errors in proportion.", "The states at the Fermi level are averaged over about 0.1 eV.", "A label such as Pd1 counts that element's sites, in the structure's order.", "The formation energy is relative to hcp Mg, bcc V and fcc Pd (ferromagnetic in r²SCAN, unlike the real metal; the moments lower that metal by about 10 meV per Pd atom).", "Our list of phases has no other structure of this formula, so none was compared.", "r²SCAN can give a metal moments that are too large, or that the real one lacks, and can choose the wrong order."], "structure": {"cell": {"a": 3.896, "c": 11.814}, "sites": [["Mg", "2g", 0, 0, 0.3334], ["V", "1a", 0, 0, 0], ["Pd", "1c", 0.5, 0.5, 0], ["Pd", "2e", 0, 0.5, 0.5], ["Pd", "2h", 0.5, 0.5, 0.3292], ["Pd", "4i", 0, 0.5, 0.1595]], "relaxed_in": "r²SCAN", "before_relaxation": {"source": "a calculated one from the Alexandria database", "space_group": "P4/mmm", "cell": {"a": 3.928, "c": 11.898}, "sites": [["Mg", "2g", 0, 0, 0.3335], ["V", "1a", 0, 0, 0], ["Pd", "1c", 0.5, 0.5, 0], ["Pd", "2e", 0, 0.5, 0.5], ["Pd", "2h", 0.5, 0.5, 0.3281], ["Pd", "4i", 0, 0.5, 0.1577]]}}, "values": {"formation_energy_eV_per_atom": -0.416, "energy_above_hull_meV_per_atom": 8, "cohesive_energy_eV_per_atom": 4.17, "band_gap_eV": 0.0, "states_at_fermi_level_per_eV_per_atom": 0.84, "unenhanced_sommerfeld_coefficient_mJ_per_K2_per_mol_of_atoms": 1.97, "density_g_per_cm3": 9.79, "volume_Å3_per_atom": 14.94, "magnetic_order": "antiferromagnetic", "kind_of_order_is_decided_in_this_method": true, "net_moment_μB_per_formula_unit": 0.0, "dimensions_of_bonding": 3, "is_polar": false, "nearest_neighbours_Å": {"Pd–Pd": 2.71, "V–Pd": 2.71, "Mg–Pd": 2.76}, "neighbours": {"Mg": "12 Pd (4 at 2.76, 4 at 2.77 and 4 at 2.83 Å) [cuboctahedron]", "V": "12 Pd (8 at 2.71 and 4 at 2.75 Å) [cuboctahedron]", "Pd1": "8 Pd at 2.71 Å and 4 V at 2.75 Å [cuboctahedron]", "Pd2": "8 Pd (4 at 2.75 and 4 at 2.80 Å) and 4 Mg at 2.77 Å [cuboctahedron]", "Pd3": "4 Mg at 2.76 Å and 8 Pd at 2.80 Å [cuboctahedron]", "Pd4": "2 V at 2.71 Å, 8 Pd (2 at 2.71, 4 at 2.75 and 2 at 2.80 Å) and 2 Mg at 2.83 Å [cuboctahedron]"}, "shortest_distances_of_other_pairs_Å": {"Mg–Mg": 3.9, "V–V": 3.9, "Mg–V": 3.94}, "lowest_mixture_of_other_formulas": [{"formula": "MgVPd6", "space_group": "P4/mmm", "share_of_atoms": 0.667, "formation_energy_eV_per_atom": -0.4, "structure_is_from": "Alexandria"}, {"formula": "MgPd3", "space_group": "I4/mmm", "share_of_atoms": 0.333, "formation_energy_eV_per_atom": -0.471, "structure_is_from": "the Materials Project"}], "energy_above_that_mixture_meV_per_atom": 8}, "run_times": {"relaxation_and_ground_state": ["The learned potential PET-OMat, first guess at the structure, which DFT may not use (12 atoms): 13 s on 4 vCPUs (AMD EPYC).", "r²SCAN single point, 3 runs (12 atoms): from 14 s (50 k-points, spin-polarised) to 34 s (256 k-points, spin-polarised, light settings) on 4 vCPUs (AMD EPYC), summing to 66 s.", "r²SCAN single point, 7 runs (spin-polarised): from 12 s (24 atoms, 128 k-points, light settings) to 29 s (24 atoms, 243 k-points) on 16 vCPUs (AMD EPYC), summing to 2.1 min.", "r²SCAN relaxation, 2 runs (spin-polarised): 13 s (12 atoms, 196 k-points, 5 steps) and 41 s (24 atoms, 100 k-points, 4 steps) on 16 vCPUs (AMD EPYC).", "r²SCAN single point with band energies (24 atoms, 243 k-points, bands at 65 k-points, spin-polarised): 44 s on 16 vCPUs (AMD EPYC).", "Together these used 66 vCPU-minutes."]}}